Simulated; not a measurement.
{"material": "AuZn on ZnO(0001)", "family": "contacts to zinc oxide and gallium oxide", "design": {"semiconductor": "ZnO", "face": "(0001)", "contact": "AuZn"}, "name": "AuZn on ZnO(0001)", "semiconductor": "ZnO", "semiconductor_face": "(0001)", "contact": "AuZn", "contact_structure": "relaxed from COD 1510322", "contact_space_group": "Pm-3m", "spin": "none, so any magnetic order is left out", "terminating_element": null, "segregated_element": null, "method": "Periodic cells of alternating semiconductor and contact, each with two interfaces and its own orientation of the contact, which takes the strain. The learned potential PET-MAD chose each cell's endings and arrangement. Our DFT code then relaxed all but the semiconductor's middle in r²SCAN (PAW, 480 eV). A barrier joins r²SCAN's Fermi level to the bulk's HSE06 band edges through the electrostatic potential in that middle, with spin–orbit coupling in the valence edge. It is the named face's, and the interface energy is the mean of that face's and the opposite one's. The interface energy is against the bulk semiconductor and the strained contact, whose strain energy is the learned potential's, at the chemical potentials given, which are in the middle of any range that is left free, and against the pure element for any added atoms. That with no reservoir has each cell at the potentials that favour it least, of those that the two crystals allow. A relaxation has settled once its forces are under 0.12 eV/Å and the next step promises under 0.03 eV, or once they are under 0.35 eV/Å and two steps have gained under 0.03 eV.", "check_against_measurements": {"summary": "This method failed its comparison with measurements on such contacts. Against published electron barriers of 28 contacts on ZnO and β-Ga₂O₃, it was 0.57 eV off (root mean square), and 0.28 eV too low on average. The difference between two contacts was 0.75 eV off, which is worse than the 0.25 eV of predicting none, as it makes barriers vary with the metal far more than measured ones do. Compounds and interface energies are unchecked. That comparison came before the search was made to favour stoichiometric faces, and a rerun of most of its cases was still worse than predicting none. The calculated gaps of ZnO and β-Ga₂O₃ are only 2.50 and 4.19 eV, against a measured 3.35 (as quoted in Allen's thesis, University of Canterbury, 2008) and 4.88 (as quoted by Mock et al., Physical Review B 96, 245205, 2017), so hole barriers are probably too low. So these values are this method's, and aren't known to be a real contact's.", "properties": {}}, "notes": ["with one cell, the barrier is that of the arrangement found, and another search could give a different one", "on this polar face the barrier is rough, as the potential's slope in the semiconductor's middle is followed in a straight line to the face", "every interface is clean and at 0 K; the search lets the outer 3 to 4 Å of each crystal mix, which for a reactive metal can take up most or all of the contact, as that may be only 11 Å thick", "the search is short and can miss the lowest arrangement, and the barriers have no image lowering or band bending", "the k-mesh is shifted to leave out the zone's centre, so states at a band's very edge aren't sampled; a negative barrier means that the Fermi level lies in the band, and its size is rough", "VASP supplied the band edges' small steps from the k-mesh to the true extrema, and the spin–orbit shift", "in choosing the cells, any more or less O than a stoichiometric face has was priced at whichever end of the semiconductor's range of chemical potentials favours it least", "the search could add or remove outer atoms, so the element that meets the contact needn't be the one that usually ends this face"], "caution": "Some of these results are doubtful; see the notes after them.", "electron_barrier_eV": 0.19, "hole_barrier_eV": 2.31, "hse06_band_gap_eV": 2.5, "interface_energy_J_per_m2": 0.85, "interface_energy_with_no_reservoir_J_per_m2": 0.88, "values_are": "means over the cells", "cells_without_a_result": 0, "barrier_standard_error_eV": 0.27, "barrier_standard_error_is": "from the 0.27 eV by which such a contact's cells usually scatter", "chemical_potentials_against_the_elements_eV": {"Zn": -0.22, "O": -3.05, "Au": -0.22}, "cells": [{"contact_face": "(111)", "contact_strains_percent": [-3.8, -3.8], "area_angstrom2": 63.6, "formula": "Au25O63Zn89", "electron_barrier_eV": 0.19, "hole_barrier_eV": 2.31, "interface_energy_J_per_m2": 0.85, "rough_electron_barrier_at_the_opposite_face_eV": 0.5, "k_mesh": [4, 4, 1], "largest_force_eV_per_angstrom": 0.085, "relaxation_settled": true, "thickest_mixed_layer_angstrom": 0.0, "contact_atoms": 51, "contact_atoms_over_3.6_angstrom_from_the_semiconductors": 35, "structure_from_the_learned_potential": {"lattice_angstrom": [[-1.619, 8.415, 0.0], [-6.478, -5.61, 0.0], [2.608, 3.542, 36.777]], "species": ["Au", "Au", "Au", "Au", "Zn", "Zn", "Zn", "Au", "Au", "Au", "Au", "Zn", "Zn", "Zn", "Zn", "Zn", "O", "O", "O", "O", "O", "O", "O", "Zn", "Zn", "Zn", "Zn", "Zn", "Zn", "Zn", "O", "O", "O", "O", "O", "O", "O", "Zn", "Zn", "Zn", "Zn", "Zn", "Zn", "Zn", "O", "O", "O", "O", "O", "O", "O", "Zn", "Zn", "Zn", "Zn", "Zn", "Zn", "Zn", "O", "O", "O", "O", "O", "O", "O", "Zn", "Zn", "Zn", "Zn", "Zn", "Zn", "Zn", "O", "O", "O", "O", "O", "O", "O", "Zn", "Zn", "Zn", "Zn", "Zn", "Zn", "Zn", "O", "O", "O", "O", "O", "O", "O", "Zn", "Zn", "Zn", "Zn", "Zn", "Zn", "Zn", "O", "O", "O", "O", "O", "O", "O", "Zn", "Zn", "Zn", "Zn", "Zn", "Zn", "Zn", "Zn", "Zn", "O", "O", "O", "O", "Zn", "O", "O", "Zn", "Zn", "Zn", "O", "Zn", "O", "Zn", "Zn", "O", "O", "O", "Zn", "O", "Zn", "O", "Zn", "O", "Zn", "Zn", "Zn", "Zn", "Au", "Au", "Au", "Au", "Au", "Zn", "Zn", "Zn", "Zn", "Au", "Au", "Au", "Au", "Zn", "Zn", "Zn", "Zn", "Au", "Au", "Au", "Au", "Zn", "Zn", "Zn", "Zn", "Au", "Au", "Au", "Au", "Zn", "Zn", "Zn", "Zn"], "cartesian_positions_angstrom": [[-0.809, 0.56, -15.662], [-4.921, 1.943, -15.644], [-4.047, -2.216, -15.501], [-1.65, 4.708, -15.188], [-7.37, 1.469, -14.559], [-6.511, -2.695, -14.428], [-4.021, 4.215, -14.42], [-6.502, 3.799, -13.967], [-2.436, 2.157, -13.756], [-3.423, 6.69, -13.744], [-5.596, -0.267, -13.71], [-4.366, -2.429, -12.692], [-0.591, 0.43, -12.672], [-4.873, 2.228, -12.688], [-3.291, 0.042, -12.612], [-1.573, 5.751, -12.184], [-0.067, 0.039, -10.824], [-4.756, -2.76, -10.82], [-4.866, 2.74, -10.81], [-3.066, 5.585, -10.753], [-6.669, 0.033, -10.739], [-3.278, -0.021, -10.663], [-1.582, 2.776, -10.681], [-4.742, 4.653, -10.233], [-4.992, -0.878, -10.161], [-6.418, -3.683, -10.163], [-6.539, 1.914, -10.129], [-3.176, 1.88, -10.111], [-1.642, -0.979, -10.091], [-1.627, 4.498, -9.88], [-4.836, 4.678, -8.243], [-4.894, -0.925, -8.189], [-6.482, 1.888, -8.171], [-6.442, -3.744, -8.177], [-1.626, -0.936, -8.134], [-3.241, 1.874, -8.132], [-1.617, 4.66, -7.972], [-4.828, -2.801, -7.552], [-3.268, -0.003, -7.532], [-4.856, 2.828, -7.532], [-1.594, 2.741, -7.471], [-0.005, 0.009, -7.51], [-3.268, 5.614, -7.48], [-6.464, 0.034, -7.475], [-4.849, -2.803, -5.572], [-6.469, 0.009, -5.513], [-3.246, -0.002, -5.553], [-4.862, 2.814, -5.557], [0.0, 0.003, -5.541], [-1.615, 2.789, -5.506], [-3.249, 5.616, -5.516], [-6.46, -3.739, -4.9], [-1.621, 4.672, -4.909], [-4.854, -0.944, -4.901], [-6.476, 1.88, -4.898], [-1.624, -0.924, -4.902], [-3.251, 1.865, -4.904], [-4.865, 4.674, -4.897], [-6.478, -3.74, -2.929], [-1.619, 4.675, -2.929], [-4.858, -0.935, -2.929], [-6.478, 1.87, -2.929], [-1.619, -0.935, -2.929], [-3.239, 1.87, -2.929], [-4.858, 4.675, -2.929], [-4.858, -2.805, -2.296], [-6.478, 0.0, -2.296], [-3.239, 0.0, -2.296], [-4.858, 2.805, -2.296], [0.0, 0.0, -2.296], [-1.619, 2.805, -2.296], [-3.239, 5.61, -2.296], [-4.858, -2.805, -0.316], [-6.478, 0.0, -0.316], [-3.239, 0.0, -0.316], [-4.858, 2.805, -0.316], [0.0, 0.0, -0.316], [-1.619, 2.805, -0.316], [-3.239, 5.61, -0.316], [-6.478, -3.74, 0.316], [-1.619, 4.675, 0.316], [-4.858, -0.935, 0.316], [-6.478, 1.87, 0.316], [-1.619, -0.935, 0.316], [-3.239, 1.87, 0.316], [-4.858, 4.675, 0.316], [-6.478, -3.74, 2.296], [-1.619, 4.675, 2.296], [-4.858, -0.935, 2.296], [-6.478, 1.87, 2.296], [-1.619, -0.935, 2.296], [-3.239, 1.87, 2.296], [-4.858, 4.675, 2.296], [-4.858, -2.805, 2.929], [-6.478, 0.0, 2.929], [-3.239, 0.0, 2.929], [-4.858, 2.805, 2.929], [0.0, 0.0, 2.929], [-1.619, 2.805, 2.929], [-3.239, 5.61, 2.929], [-4.846, -2.809, 4.91], [-6.476, -0.001, 4.92], [-3.242, -0.003, 4.912], [-4.859, 2.815, 4.916], [-0.001, -0.002, 4.916], [-1.623, 2.803, 4.916], [-3.247, 5.603, 4.915], [-6.472, -3.735, 5.506], [-1.625, 4.676, 5.522], [-4.857, -0.944, 5.525], [-6.472, 1.872, 5.522], [-1.623, -0.942, 5.516], [-3.248, 1.864, 5.521], [-4.858, 4.674, 5.559], [-4.845, 2.807, 8.16], [-3.237, 5.615, 8.168], [-4.854, -0.963, 7.517], [-6.467, -3.715, 7.493], [-1.618, -0.95, 7.507], [-3.263, 1.846, 7.513], [-6.471, -0.003, 8.063], [-1.632, 4.681, 7.514], [-6.46, 1.884, 7.518], [-1.637, 2.792, 8.066], [-0.006, 0.02, 8.052], [-3.239, -0.024, 8.115], [-4.853, 4.675, 7.562], [-4.859, -2.818, 8.176], [-1.694, 2.782, 10.036], [-1.558, 4.624, 10.695], [-6.543, 1.873, 10.657], [-6.461, 0.016, 10.056], [-0.007, 0.07, 10.029], [-3.232, -0.085, 10.103], [-4.835, 4.697, 10.883], [-4.86, -2.83, 10.191], [-3.245, 1.78, 10.802], [-4.848, 2.805, 10.188], [-6.543, -3.7, 10.802], [-3.21, 5.628, 10.181], [-1.565, -0.89, 10.8], [-4.891, -0.947, 10.789], [-2.328, 5.237, 13.062], [-5.357, 2.547, 12.924], [-1.691, 1.367, 12.948], [-6.653, -1.812, 12.918], [-4.24, 0.246, 13.112], [-7.92, 2.042, 12.997], [-4.83, 4.973, 13.502], [-5.754, -4.006, 14.166], [-3.075, 3.041, 14.475], [-2.206, -1.036, 14.34], [-6.473, 0.35, 14.494], [-4.806, -1.715, 15.205], [-5.554, 2.71, 15.579], [-2.352, 5.399, 15.679], [-1.491, 1.285, 15.779], [-4.803, 5.068, 16.434], [-1.512, 7.772, 16.29], [-3.978, 0.65, 16.103], [-0.625, 3.634, 16.57], [-6.308, 0.402, 17.318], [-3.17, 3.086, 17.343], [-5.558, -3.936, 17.375], [-2.306, -1.048, 17.392], [-5.537, 2.72, 18.503], [-2.2, 5.352, 18.404], [-4.85, -1.571, 18.268], [-1.45, 1.39, 18.524], [-0.643, 3.62, 19.724], [-3.937, 0.778, 19.068], [-1.486, 7.775, 19.201], [-4.708, 5.082, 19.22], [-6.284, 0.448, 20.281], [-3.217, 3.084, 20.249], [-5.444, -3.97, 20.269], [-2.28, -0.968, 20.13]]}, "structure_relaxed_in_r2scan": {"lattice_angstrom": [[-1.619, 8.415, 0.0], [-6.478, -5.61, 0.0], [2.488, 3.457, 36.827]], "species": ["Au", "Au", "Au", "Au", "Zn", "Zn", "Zn", "Au", "Au", "Au", "Au", "Zn", "Zn", "Zn", "Zn", "Zn", "O", "O", "O", "O", "O", "O", "O", "Zn", "Zn", "Zn", "Zn", "Zn", "Zn", "Zn", "O", "O", "O", "O", "O", "O", "O", "Zn", "Zn", "Zn", "Zn", "Zn", "Zn", "Zn", "O", "O", "O", "O", "O", "O", "O", "Zn", "Zn", "Zn", "Zn", "Zn", "Zn", "Zn", "O", "O", "O", "O", "O", "O", "O", "Zn", "Zn", "Zn", "Zn", "Zn", "Zn", "Zn", "O", "O", "O", "O", "O", "O", "O", "Zn", "Zn", "Zn", "Zn", "Zn", "Zn", "Zn", "O", "O", "O", "O", "O", "O", "O", "Zn", "Zn", "Zn", "Zn", "Zn", "Zn", "Zn", "O", "O", "O", "O", "O", "O", "O", "Zn", "Zn", "Zn", "Zn", "Zn", "Zn", "Zn", "Zn", "Zn", "O", "O", "O", "O", "Zn", "O", "O", "Zn", "Zn", "Zn", "O", "Zn", "O", "Zn", "Zn", "O", "O", "O", "Zn", "O", "Zn", "O", "Zn", "O", "Zn", "Zn", "Zn", "Zn", "Au", "Au", "Au", "Au", "Au", "Zn", "Zn", "Zn", "Zn", "Au", "Au", "Au", "Au", "Zn", "Zn", "Zn", "Zn", "Au", "Au", "Au", "Au", "Zn", "Zn", "Zn", "Zn", "Au", "Au", "Au", "Au", "Zn", "Zn", "Zn", "Zn"], "cartesian_positions_angstrom": [[-0.789, 0.535, -15.516], [-5.005, 1.962, -15.677], [-4.07, -2.304, -15.542], [-1.649, 4.694, -15.165], [-7.344, 1.433, -14.477], [-6.487, -2.672, -14.377], [-3.987, 4.204, -14.223], [-6.486, 3.804, -13.961], [-2.419, 2.174, -13.719], [-3.437, 6.686, -13.762], [-5.506, -0.262, -13.785], [-4.316, -2.393, -12.708], [-0.603, 0.399, -12.682], [-4.856, 2.179, -12.699], [-3.265, 0.042, -12.579], [-1.627, 5.757, -12.152], [-0.084, 0.037, -10.816], [-4.751, -2.755, -10.824], [-4.872, 2.721, -10.806], [-3.073, 5.573, -10.703], [-6.691, 0.032, -10.733], [-3.283, -0.02, -10.609], [-1.578, 2.785, -10.625], [-4.757, 4.641, -10.252], [-5.007, -0.875, -10.18], [-6.408, -3.684, -10.18], [-6.546, 1.913, -10.139], [-3.178, 1.884, -10.105], [-1.653, -0.984, -10.077], [-1.624, 4.508, -9.845], [-4.844, 4.674, -8.238], [-4.906, -0.928, -8.186], [-6.489, 1.886, -8.165], [-6.441, -3.75, -8.17], [-1.629, -0.94, -8.109], [-3.248, 1.874, -8.11], [-1.62, 4.658, -7.929], [-4.832, -2.801, -7.562], [-3.278, -0.007, -7.543], [-4.865, 2.828, -7.535], [-1.592, 2.733, -7.476], [-0.007, 0.008, -7.512], [-3.279, 5.608, -7.479], [-6.464, 0.037, -7.472], [-4.851, -2.805, -5.57], [-6.469, 0.009, -5.501], [-3.249, -0.004, -5.551], [-4.864, 2.812, -5.55], [-0.0, 0.0, -5.534], [-1.614, 2.784, -5.499], [-3.253, 5.613, -5.506], [-6.459, -3.74, -4.906], [-1.622, 4.669, -4.918], [-4.854, -0.946, -4.907], [-6.476, 1.88, -4.902], [-1.627, -0.924, -4.91], [-3.252, 1.862, -4.914], [-4.868, 4.672, -4.902], [-6.478, -3.74, -2.929], [-1.619, 4.675, -2.929], [-4.858, -0.935, -2.929], [-6.478, 1.87, -2.929], [-1.619, -0.935, -2.929], [-3.239, 1.87, -2.929], [-4.858, 4.675, -2.929], [-4.858, -2.805, -2.296], [-6.478, 0.0, -2.296], [-3.239, 0.0, -2.296], [-4.858, 2.805, -2.296], [0.0, 0.0, -2.296], [-1.619, 2.805, -2.296], [-3.239, 5.61, -2.296], [-4.858, -2.805, -0.316], [-6.478, 0.0, -0.316], [-3.239, 0.0, -0.316], [-4.858, 2.805, -0.316], [0.0, 0.0, -0.316], [-1.619, 2.805, -0.316], [-3.239, 5.61, -0.316], [-6.478, -3.74, 0.316], [-1.619, 4.675, 0.316], [-4.858, -0.935, 0.316], [-6.478, 1.87, 0.316], [-1.619, -0.935, 0.316], [-3.239, 1.87, 0.316], [-4.858, 4.675, 0.316], [-6.478, -3.74, 2.296], [-1.619, 4.675, 2.296], [-4.858, -0.935, 2.296], [-6.478, 1.87, 2.296], [-1.619, -0.935, 2.296], [-3.239, 1.87, 2.296], [-4.858, 4.675, 2.296], [-4.858, -2.805, 2.929], [-6.478, 0.0, 2.929], [-3.239, 0.0, 2.929], [-4.858, 2.805, 2.929], [0.0, 0.0, 2.929], [-1.619, 2.805, 2.929], [-3.239, 5.61, 2.929], [-4.845, -2.811, 4.901], [-6.473, -0.003, 4.91], [-3.241, -0.008, 4.902], [-4.857, 2.813, 4.905], [0.002, -0.003, 4.906], [-1.623, 2.802, 4.907], [-3.245, 5.602, 4.904], [-6.469, -3.734, 5.516], [-1.624, 4.676, 5.528], [-4.855, -0.948, 5.537], [-6.468, 1.872, 5.529], [-1.62, -0.943, 5.522], [-3.248, 1.862, 5.523], [-4.857, 4.673, 5.565], [-4.842, 2.803, 8.179], [-3.236, 5.616, 8.175], [-4.854, -0.966, 7.514], [-6.465, -3.717, 7.488], [-1.613, -0.948, 7.495], [-3.263, 1.839, 7.497], [-6.468, -0.003, 8.089], [-1.629, 4.68, 7.505], [-6.459, 1.88, 7.509], [-1.639, 2.787, 8.081], [-0.001, 0.018, 8.077], [-3.234, -0.027, 8.137], [-4.855, 4.673, 7.55], [-4.859, -2.82, 8.202], [-1.704, 2.776, 10.035], [-1.568, 4.623, 10.705], [-6.528, 1.881, 10.706], [-6.457, 0.023, 10.069], [0.005, 0.073, 10.04], [-3.221, -0.101, 10.11], [-4.825, 4.689, 10.893], [-4.867, -2.823, 10.203], [-3.25, 1.774, 10.842], [-4.837, 2.801, 10.176], [-6.551, -3.7, 10.815], [-3.206, 5.629, 10.165], [-1.552, -0.896, 10.815], [-4.881, -0.936, 10.798], [-2.36, 5.264, 13.064], [-5.413, 2.653, 12.97], [-1.679, 1.416, 12.965], [-6.712, -1.807, 12.886], [-4.219, 0.404, 13.089], [-7.979, 2.082, 13.036], [-4.844, 5.056, 13.464], [-5.738, -3.97, 14.167], [-3.1, 3.076, 14.501], [-2.185, -1.01, 14.405], [-6.506, 0.39, 14.388], [-4.796, -1.59, 15.018], [-5.472, 2.7, 15.618], [-2.319, 5.378, 15.742], [-1.465, 1.288, 15.804], [-4.834, 5.157, 16.239], [-1.451, 7.787, 16.119], [-3.911, 0.628, 16.03], [-0.548, 3.604, 16.42], [-6.274, 0.35, 17.175], [-3.091, 3.144, 17.39], [-5.514, -3.903, 17.34], [-2.13, -1.053, 17.428], [-5.695, 2.622, 18.493], [-2.045, 5.395, 18.486], [-5.029, -1.593, 18.534], [-1.356, 1.377, 18.558], [-0.78, 3.529, 19.994], [-3.916, 0.763, 18.804], [-1.522, 7.743, 19.738], [-4.695, 5.026, 18.936], [-6.194, 0.335, 20.264], [-3.373, 2.996, 20.252], [-5.378, -3.947, 20.253], [-2.503, -1.07, 20.098]]}}], "notes_on_the_results": {"notes": ["at electron barriers under 0.37 eV the Fermi level is inside r²SCAN's own conduction band, whose electrons may hold the barrier up"]}, "run_times": ["structure search with the learned potential PET-MAD (177 atoms): 671 s on 16 vCPUs (AMD EPYC).", "r²SCAN relaxation in our DFT code (177 atoms): 778 s on 16 vCPUs (Intel Xeon).", "r²SCAN single point in our DFT code (177 atoms): 1,334 s on 16 vCPUs (Intel Xeon)."]}